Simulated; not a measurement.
{"formula": "CuMnIrS4", "space_group": "Imma", "property": "Bader charges", "method": {"name": "r²SCAN, with Bader's analysis of the density", "program": "our DFT code", "known_error": "In our tests on over 100 crystals, our DFT code's and VASP's mean charges of an element differed by 0.01 e in the median, and by about 0.3 e at most, in perchlorates, where our DFT code's match a calculation with all the electrons."}, "notes": ["Sites are numbered by element in the order of the structure's list, and are given only where an element's atoms differ by 0.05 e or more.", "A Bader charge is not an oxidation state: in a salt it's usually smaller, and in an alloy it also counts how the atoms share the space.", "Our own script averages the atoms' charges, and gives any maximum of the density on a bond between two like atoms of a non-metal or metalloid to those atoms.", "Electrons between the atoms, as in an electride, count as an atom's unless the density has a maximum there.", "The values leave out spin–orbit coupling.", "The remaining notes are on the crystal's structure and ground state.", "Without a U, r²SCAN can turn an insulating sulfide or selenide with moments into a metal, as r²SCAN did GaV₄S₈ in our tests, though most such metals had no gap in HSE06 either.", "r²SCAN can give a metal moments that are too large, or that the real one lacks, and can choose the wrong order."], "values": {"mean_charges_e": {"Cu": 0.6, "Mn": 1.34, "Ir": 0.64, "S": -0.64}, "charges_of_unlike_sites_e": {"S1": -0.7, "S2": -0.59}, "mean_basin_volumes_Å3": {"Cu": 13.8, "Mn": 9.3, "Ir": 15.3, "S": 20.1}}, "structure": {"cell": {"a": 6.867, "b": 7.08, "c": 9.767}, "sites": [["Cu", "4e", 0, 0.25, 0.628], ["Mn", "4c", 0.25, 0.25, 0.25], ["Ir", "4a", 0, 0, 0], ["S", "8h", 0, 0.0171, 0.243], ["S", "8i", 0.2298, 0.25, 0.0068]], "relaxed_in": "r²SCAN", "starting_structure": "a calculated one from the Alexandria database"}, "ground_state": {"method": "r²SCAN", "program": "our DFT code", "energy_above_hull_meV_per_atom": 0, "magnetic_order": "ferromagnetic"}, "run_times": {"this_property": ["Our DFT code, r²SCAN single point with Bader charges (14 atoms, 384 k-points, spin-polarised): 47 s on 16 vCPUs (AMD EPYC)."]}}